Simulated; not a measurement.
{"material": "amorphous Si₀.₆B₀.₄O₁.₈ on monolayer WS₂", "family": "amorphous insulators on monolayer channels", "design": {"channel": "WS2", "host": "Si", "guest": "B", "share": 0.4, "nitrogen": 0}, "what": "one periodic stack of amorphous Si₀.₆B₀.₄O₁.₈ and monolayer WS₂, with two interfaces", "formula": "W12B20H8O94S24Si30", "method": "A stack is periodic, with one perfect trigonal prismatic sheet of 12 formula units between the two faces of a film of the insulator. The film was melted and quenched alone by the learned potential PET-MAD, with every mass set to 25 u, and four hydrogens on each face, which extra anions balance (two H₂O in an oxide). Restraints kept it within 21 Å, the anions apart, and each hydrogen on an anion near its face. That potential, with D3's dispersion, laid the sheet on the film and set the stack's height. Then r²SCAN+rVV10 relaxed its atoms for up to about eight steps at Γ, and r²SCAN at one other k-point lined up the sheet and the film's middle by the potentials at their atoms. The insulator's edges are medians over 6 cells of the glass alone, which PET-MAD quenched and r²SCAN relaxed. They are from PBE0 with 1/ε∞ of exact exchange, in one snapshot of PET-MAD's zero-point and 300 K vibrations. The sheet is cut from the 2H crystal, as r²SCAN+rVV10 relaxes that. Its edges are the free sheet's in HSE06, each moved as spin–orbit coupling moves r²SCAN's. The code is our DFT code, but for the crystal, the spin–orbit shifts and the glass's ε∞, which are VASP's.", "check_against_measurements": {"summary": "This method failed its check, against 20 barriers for holes by photoemission on MoS₂ and WS₂ of one or more layers. A change of insulator was 1.31 eV off (root mean square), where 0.5 was allowed and predicting no change gives 1.28. The values were 1.0 eV off, and the worst, one each of TiO₂ and ZnO, 2.5 eV. Three changes of channel on silica were 0.95 eV off, against 0.57. Six conduction edges by internal photoemission were from 0.4 eV too low to 1.4 eV too high. These figures are from before hydrogen was tethered to the anions in the melt. The channel's gap, which the barrier for electrons subtracts, is unchecked, as are the density, the permittivity and the bonds.", "properties": {}}, "caveats": ["The barriers rest on the dipoles of the film's faces, which the potential and the assumed amount of hydrogen set, and the standard errors leave that out. The potential feels no long-range field, and nothing keeps a film unpolarised. So a stack's barriers are for the film's middle, between faces whose own can differ by 2 eV. An insulator that is grown on a sheet may meet it quite differently, and its screening of the sheet's gap isn't included.", "A stack has a gap if r²SCAN gives it over 0.3 eV at its one k-point. The others are averaged in, and the mean is unsound if they are the majority.", "By our own rule, a cell is partly crystallised if its cations' strongest Bragg peak is over half a perfect crystal's. Glassy ones have 0.15 to 0.4 of it, and some lie between.", "The hybrid's gaps of these glasses can miss those of real films by about 2 eV either way. Silica's is 9.9 eV against a measured 8.9 (Afanas'ev and Stesmans, 2000).", "The quick quench leaves defects in some films, such as molecules of water, or silicon with under four anions."], "against_photoemission": "This very pair wasn't compared. In the check's SiO₂ on monolayer WS₂, the barrier for holes is 0.97 eV above one group's measured value. In the check's SiO₂ on multilayer WS₂, the insulator's conduction edge over the channel's valence edge is 0.59 eV above one group's measured value, and the barrier for holes is 0.85 eV above one group's measured value. This design may miss by another amount.", "this_stack": {"electron_barrier_ev": 3.137, "hole_barrier_ev": 5.167, "r2scan_gap_at_one_k_point_ev": 2.487}, "mean_of_all_stacks": {"electron_barrier_ev": 3.089, "hole_barrier_ev": 5.216, "percent_with_a_gap": 93.75}, "partly_crystallised": false, "strongest_bragg_peak_of_the_cations": 0.239, "closest_pair_across_without_hydrogen": {"atoms": "S–O", "angstrom": 3.08}, "hydrogens_on_no_anion": 0, "oxygens_with_two_or_more_hydrogens": 0, "silicons_with_under_four_anions": 1, "quench_ps": 13.8, "structure_from_learned_potential": {"lattice_angstrom": [[10.97, 0.0, 0.0], [-5.485, 9.5, 0.0], [0.0, 0.0, 28.939]], "sites_fractional": [["W", 0.178, 0.6747, 0.0566], ["S", 0.8441, 0.3419, 0.0025], ["S", 0.8462, 0.3421, 0.1107], ["W", 0.3446, 0.0081, 0.0573], ["S", 0.0108, 0.6751, 0.0031], ["S", 0.0123, 0.6754, 0.1109], ["W", 0.1785, 0.1759, 0.0564], ["S", 0.8453, 0.842, 0.0027], ["S", 0.8448, 0.8426, 0.1106], ["W", 0.3443, 0.5084, 0.056], ["S", 0.0111, 0.1744, 0.0023], ["S", 0.0121, 0.1763, 0.11], ["W", 0.5113, 0.8428, 0.0564], ["S", 0.1777, 0.5086, 0.002], ["S", 0.1778, 0.5075, 0.1099], ["W", 0.5112, 0.3433, 0.0571], ["S", 0.1784, 0.0081, 0.0033], ["S", 0.1778, 0.0095, 0.1108], ["W", 0.6783, 0.6754, 0.0567], ["S", 0.345, 0.3417, 0.0024], ["S", 0.3438, 0.3433, 0.1103], ["W", 0.8444, 0.0087, 0.0566], ["S", 0.5121, 0.6758, 0.0023], ["S", 0.5104, 0.6755, 0.11], ["W", 0.679, 0.1753, 0.0571], ["S", 0.3439, 0.8421, 0.0027], ["S", 0.3445, 0.8413, 0.1107], ["W", 0.8443, 0.508, 0.0569], ["S", 0.512, 0.1766, 0.0042], ["S", 0.5113, 0.1758, 0.1111], ["W", 0.0112, 0.8416, 0.0569], ["S", 0.678, 0.5089, 0.0028], ["S", 0.6787, 0.5096, 0.1108], ["W", 0.0112, 0.3417, 0.056], ["S", 0.6784, 0.0094, 0.0025], ["S", 0.6779, 0.008, 0.1107], ["O", 0.5096, 0.7621, 0.4103], ["O", 0.2144, 0.0865, 0.4997], ["O", 0.8291, 0.339, 0.3637], ["B", 0.4044, 0.0238, 0.3944], ["O", 0.2199, 0.3584, 0.362], ["O", 0.9043, 0.7539, 0.5253], ["O", 0.6524, 0.8655, 0.5623], ["O", 0.4824, 0.2873, 0.484], ["O", 0.9093, 0.9561, 0.2765], ["O", 0.6522, 0.0187, 0.7506], ["B", 0.9755, 0.6795, 0.7811], ["B", 0.1381, 0.1052, 0.4671], ["O", 0.608, 0.3785, 0.4143], ["O", 0.9832, 0.9598, 0.5881], ["B", 0.8044, 0.9246, 0.8612], ["O", 0.6699, 0.9809, 0.2689], ["O", 0.9502, 0.2639, 0.805], ["O", 0.1265, 0.1923, 0.2571], ["Si", 0.9399, 0.7987, 0.5789], ["O", 0.6407, 0.1044, 0.3458], ["O", 0.5785, 0.4461, 0.6148], ["B", 0.6322, 0.4073, 0.848], ["O", 0.6327, 0.632, 0.6808], ["O", 0.4322, 0.925, 0.4115], ["O", 0.2539, 0.575, 0.2893], ["O", 0.1823, 0.2401, 0.727], ["Si", 0.8977, 0.1094, 0.4525], ["O", 0.1188, 0.7545, 0.783], ["Si", 0.7919, 0.9621, 0.243], ["O", 0.245, 0.615, 0.4769], ["B", 0.9157, 0.1602, 0.7811], ["O", 0.54, 0.1817, 0.7449], ["O", 0.2024, 0.095, 0.8945], ["Si", 0.2389, 0.1765, 0.7661], ["O", 0.0068, 0.4799, 0.678], ["O", 0.5018, 0.0032, 0.6777], ["B", 0.6666, 0.7069, 0.7207], ["Si", 0.3744, 0.1678, 0.5198], ["O", 0.7921, 0.5594, 0.4751], ["O", 0.7399, 0.9843, 0.8845], ["Si", 0.1365, 0.5113, 0.6436], ["O", 0.7577, 0.0812, 0.4716], ["O", 0.0846, 0.4425, 0.5929], ["O", 0.1516, 0.8374, 0.9058], ["O", 0.4199, 0.0493, 0.9085], ["O", 0.2918, 0.9789, 0.8318], ["B", 0.523, 0.2643, 0.7765], ["Si", 0.2106, 0.6656, 0.3225], ["B", 0.7353, 0.9631, 0.7419], ["O", 0.216, 0.6467, 0.2042], ["O", 0.6138, 0.0602, 0.5706], ["O", 0.4573, 0.8631, 0.5254], ["B", 0.5108, 0.2672, 0.4397], ["Si", 0.3021, 0.9655, 0.3007], ["O", 0.3687, 0.2618, 0.2171], ["O", 0.4574, 0.5407, 0.3572], ["O", 0.9004, 0.7148, 0.8102], ["O", 0.4687, 0.6965, 0.2317], ["O", 0.3629, 0.3853, 0.2955], ["O", 0.02, 0.4974, 0.423], ["Si", 0.2846, 0.3207, 0.2467], ["O", 0.2269, 0.6813, 0.6354], ["Si", 0.9689, 0.095, 0.6], ["O", 0.3317, 0.2837, 0.6532], ["Si", 0.2454, 0.9135, 0.7804], ["B", 0.5346, 0.8002, 0.5353], ["O", 0.2634, 0.4358, 0.2177], ["O", 0.7337, 0.2522, 0.2857], ["O", 0.2584, 0.4275, 0.5288], ["O", 0.7251, 0.8037, 0.836], ["B", 0.5852, 0.6912, 0.2192], ["O", 0.6695, 0.6454, 0.7614], ["O", 0.5764, 0.5648, 0.2086], ["O", 0.221, 0.4425, 0.6674], ["O", 0.6255, 0.3528, 0.8906], ["O", 0.6514, 0.54, 0.8455], ["Si", 0.944, 0.5782, 0.6949], ["O", 0.4401, 0.1379, 0.4206], ["Si", 0.3486, 0.5561, 0.4932], ["O", 0.0541, 0.1715, 0.6467], ["O", 0.8703, 0.0872, 0.2055], ["Si", 0.1201, 0.2054, 0.3839], ["Si", 0.7012, 0.575, 0.6431], ["O", 0.2341, 0.7984, 0.2915], ["Si", 0.166, 0.7901, 0.6372], ["O", 0.0284, 0.6438, 0.4979], ["Si", 0.6146, 0.0815, 0.289], ["O", 0.0694, 0.7742, 0.593], ["B", 0.4285, 0.045, 0.6497], ["B", 0.6923, 0.9969, 0.5796], ["Si", 0.0739, 0.0548, 0.29], ["O", 0.0141, 0.392, 0.5049], ["O", 0.4553, 0.0377, 0.2743], ["O", 0.0795, 0.088, 0.3444], ["O", 0.3773, 0.9091, 0.7578], ["O", 0.0347, 0.2022, 0.5566], ["B", 0.4157, 0.8012, 0.3964], ["O", 0.9114, 0.5738, 0.7496], ["Si", 0.0977, 0.3665, 0.5471], ["O", 0.1552, 0.1671, 0.8126], ["O", 0.1985, 0.1761, 0.4267], ["Si", 0.7365, 0.6756, 0.8128], ["O", 0.8006, 0.7005, 0.6088], ["O", 0.0909, 0.583, 0.9013], ["Si", 0.727, 0.5411, 0.4241], ["O", 0.2093, 0.0196, 0.752], ["O", 0.8523, 0.5815, 0.3868], ["Si", 0.2674, 0.9943, 0.8854], ["O", 0.8744, 0.0429, 0.7574], ["O", 0.663, 0.6438, 0.4167], ["O", 0.0475, 0.5756, 0.3357], ["B", 0.1206, 0.7065, 0.9035], ["O", 0.7134, 0.8108, 0.2172], ["O", 0.3278, 0.0051, 0.3545], ["O", 0.3069, 0.7138, 0.3677], ["O", 0.0598, 0.7419, 0.6818], ["O", 0.3734, 0.2451, 0.5668], ["Si", 0.0746, 0.5384, 0.4753], ["Si", 0.1962, 0.2843, 0.6731], ["B", 0.5001, 0.9958, 0.5412], ["Si", 0.3001, 0.5902, 0.2353], ["O", 0.9754, 0.1921, 0.4053], ["Si", 0.9381, 0.4999, 0.3773], ["O", 0.3977, 0.5075, 0.4472], ["Si", 0.5048, 0.6123, 0.4078], ["B", 0.3451, 0.4285, 0.3379], ["O", 0.9468, 0.9858, 0.8626], ["O", 0.4061, 0.2789, 0.7757], ["O", 0.4214, 0.054, 0.5298], ["O", 0.1847, 0.9999, 0.2804], ["Si", 0.4448, 0.2893, 0.617], ["O", 0.6929, 0.8426, 0.7186], ["B", 0.9084, 0.6528, 0.4994], ["O", 0.4907, 0.6687, 0.5193], ["O", 0.2916, 0.9518, 0.6381], ["O", 0.4932, 0.1806, 0.6354], ["O", 0.995, 0.0513, 0.4742], ["O", 0.6233, 0.3307, 0.8092], ["Si", 0.0972, 0.1311, 0.865], ["O", 0.7958, 0.521, 0.669], ["Si", 0.5185, 0.0289, 0.7327], ["B", 0.7414, 0.2428, 0.334], ["O", 0.8089, 0.0618, 0.6067], ["O", 0.0954, 0.2603, 0.8905], ["H", 0.4573, 0.3365, 0.2055], ["H", 0.6664, 0.5791, 0.1985], ["H", 0.2084, 0.7229, 0.2177], ["H", 0.966, 0.1566, 0.2134], ["H", 0.6393, 0.9341, 0.8807], ["H", 0.6072, 0.2573, 0.8891], ["H", 0.4397, 0.0919, 0.939], ["H", 0.0547, 0.3063, 0.8728]]}, "structure_after_r2scan": {"lattice_angstrom": [[10.97, 0.0, 0.0], [-5.485, 9.5, 0.0], [0.0, 0.0, 28.939]], "sites_fractional": [["W", 0.2009, 0.6801, 0.0577], ["S", 0.8675, 0.347, 0.0034], ["S", 0.869, 0.3473, 0.1122], ["W", 0.3673, 0.0132, 0.0585], ["S", 0.0335, 0.6802, 0.0039], ["S", 0.0346, 0.6803, 0.1121], ["W", 0.2014, 0.1808, 0.0577], ["S", 0.8683, 0.8478, 0.0035], ["S", 0.8677, 0.8474, 0.1122], ["W", 0.3676, 0.5138, 0.0569], ["S", 0.0342, 0.1796, 0.0034], ["S", 0.0349, 0.1811, 0.1119], ["W", 0.5343, 0.8476, 0.0574], ["S", 0.2004, 0.5138, 0.0028], ["S", 0.2016, 0.5132, 0.1112], ["W", 0.5343, 0.3485, 0.0579], ["S", 0.2014, 0.0136, 0.0042], ["S", 0.2007, 0.0141, 0.1124], ["W", 0.7017, 0.681, 0.0576], ["S", 0.3677, 0.3466, 0.003], ["S", 0.3675, 0.3487, 0.1116], ["W", 0.8676, 0.0138, 0.0579], ["S", 0.5354, 0.6814, 0.003], ["S", 0.5338, 0.6806, 0.1112], ["W", 0.7022, 0.1806, 0.0582], ["S", 0.3671, 0.8472, 0.0036], ["S", 0.3675, 0.8461, 0.1122], ["W", 0.8676, 0.5133, 0.0579], ["S", 0.5353, 0.1813, 0.005], ["S", 0.5348, 0.1813, 0.1123], ["W", 0.0343, 0.8472, 0.058], ["S", 0.7014, 0.5141, 0.0035], ["S", 0.7015, 0.5146, 0.1121], ["W", 0.0345, 0.3471, 0.0574], ["S", 0.7015, 0.0145, 0.0034], ["S", 0.7001, 0.0127, 0.112], ["O", 0.4936, 0.755, 0.4082], ["O", 0.2101, 0.0946, 0.5022], ["O", 0.8002, 0.3171, 0.3655], ["B", 0.3903, 0.0169, 0.3956], ["O", 0.2037, 0.3512, 0.3629], ["O", 0.9094, 0.7563, 0.5233], ["O", 0.642, 0.8625, 0.5606], ["O", 0.4765, 0.2887, 0.4828], ["O", 0.8879, 0.9405, 0.2793], ["O", 0.6746, 0.0556, 0.7493], ["B", 0.9973, 0.6904, 0.7813], ["B", 0.1311, 0.1086, 0.4693], ["O", 0.5973, 0.3791, 0.4128], ["O", 0.974, 0.9522, 0.5893], ["B", 0.8228, 0.9405, 0.8586], ["O", 0.648, 0.9613, 0.2696], ["O", 0.9761, 0.2882, 0.8037], ["O", 0.1031, 0.1794, 0.2596], ["Si", 0.9412, 0.7952, 0.5775], ["O", 0.6161, 0.0803, 0.347], ["O", 0.5688, 0.4509, 0.6227], ["B", 0.6274, 0.4162, 0.8445], ["O", 0.6555, 0.6701, 0.6784], ["O", 0.4105, 0.9135, 0.4133], ["O", 0.2564, 0.5777, 0.2909], ["O", 0.1769, 0.2416, 0.7275], ["Si", 0.8868, 0.1077, 0.4553], ["O", 0.1406, 0.7678, 0.7816], ["Si", 0.7721, 0.9441, 0.2442], ["O", 0.2302, 0.6008, 0.474], ["B", 0.9327, 0.1785, 0.7824], ["O", 0.5463, 0.2022, 0.7388], ["O", 0.2188, 0.1069, 0.8956], ["Si", 0.2447, 0.1858, 0.7657], ["O", 0.0011, 0.4802, 0.6747], ["O", 0.5126, 0.0132, 0.6764], ["B", 0.6852, 0.7322, 0.7207], ["Si", 0.3722, 0.1745, 0.5203], ["O", 0.7862, 0.5683, 0.4714], ["O", 0.7589, 0.0091, 0.8764], ["Si", 0.1319, 0.5093, 0.6413], ["O", 0.7438, 0.071, 0.4742], ["O", 0.0816, 0.4439, 0.59], ["O", 0.1672, 0.847, 0.905], ["O", 0.4354, 0.0595, 0.9073], ["O", 0.3053, 0.9948, 0.8315], ["B", 0.5296, 0.2814, 0.7721], ["Si", 0.1918, 0.6486, 0.3245], ["B", 0.7456, 0.9852, 0.7446], ["O", 0.1855, 0.6269, 0.2074], ["O", 0.6055, 0.0583, 0.5704], ["O", 0.4469, 0.8636, 0.5243], ["B", 0.5033, 0.2666, 0.4385], ["Si", 0.2782, 0.9499, 0.3034], ["O", 0.3388, 0.2402, 0.2179], ["O", 0.4417, 0.5326, 0.3555], ["O", 0.9231, 0.7286, 0.8098], ["O", 0.4486, 0.6863, 0.2258], ["O", 0.343, 0.3677, 0.2965], ["O", 0.9973, 0.4782, 0.4229], ["Si", 0.2617, 0.3055, 0.2479], ["O", 0.2268, 0.6794, 0.6341], ["Si", 0.9608, 0.0881, 0.6011], ["O", 0.3153, 0.2688, 0.6523], ["Si", 0.2624, 0.9292, 0.7802], ["B", 0.5237, 0.7994, 0.5336], ["O", 0.2415, 0.4225, 0.2203], ["O", 0.7061, 0.2304, 0.2873], ["O", 0.2535, 0.4214, 0.5268], ["O", 0.7462, 0.8185, 0.8339], ["B", 0.5655, 0.6756, 0.2187], ["O", 0.7024, 0.6674, 0.7581], ["O", 0.5538, 0.5463, 0.2118], ["O", 0.2117, 0.4352, 0.6649], ["O", 0.5897, 0.3527, 0.8862], ["O", 0.6673, 0.5553, 0.8421], ["Si", 0.9473, 0.5823, 0.6957], ["O", 0.4377, 0.1363, 0.4203], ["Si", 0.3403, 0.5505, 0.4911], ["O", 0.0389, 0.1609, 0.6492], ["O", 0.8508, 0.0704, 0.2075], ["Si", 0.1049, 0.1985, 0.3852], ["Si", 0.7037, 0.5826, 0.6454], ["O", 0.2012, 0.7811, 0.297], ["Si", 0.1693, 0.7911, 0.6361], ["O", 0.0118, 0.6223, 0.4987], ["Si", 0.59, 0.0588, 0.29], ["O", 0.0755, 0.7786, 0.5915], ["B", 0.4339, 0.0488, 0.6486], ["B", 0.684, 0.994, 0.5782], ["Si", 0.0523, 0.042, 0.2923], ["O", 0.0055, 0.3737, 0.5032], ["O", 0.4293, 0.0121, 0.2762], ["O", 0.0595, 0.0778, 0.3467], ["O", 0.3988, 0.9321, 0.7582], ["O", 0.0369, 0.1992, 0.5595], ["B", 0.3936, 0.7898, 0.3976], ["O", 0.9324, 0.5802, 0.7512], ["Si", 0.0942, 0.3598, 0.5464], ["O", 0.1673, 0.1756, 0.8135], ["O", 0.187, 0.1717, 0.4275], ["Si", 0.7598, 0.6916, 0.811], ["O", 0.8026, 0.685, 0.6053], ["O", 0.0523, 0.5859, 0.89], ["Si", 0.7191, 0.5413, 0.4205], ["O", 0.2202, 0.0305, 0.7515], ["O", 0.8422, 0.5713, 0.3832], ["Si", 0.281, 0.0045, 0.8856], ["O", 0.8833, 0.0549, 0.7616], ["O", 0.6558, 0.6439, 0.4111], ["O", 0.0291, 0.5386, 0.3346], ["B", 0.1081, 0.7121, 0.897], ["O", 0.696, 0.7927, 0.2189], ["O", 0.3115, 0.9997, 0.3564], ["O", 0.2788, 0.6985, 0.3718], ["O", 0.0622, 0.7444, 0.6804], ["O", 0.3822, 0.2601, 0.5664], ["Si", 0.0592, 0.5206, 0.4741], ["Si", 0.1848, 0.277, 0.6732], ["B", 0.4919, 0.9964, 0.5408], ["Si", 0.2829, 0.5802, 0.2353], ["O", 0.9623, 0.1876, 0.4076], ["Si", 0.9175, 0.4775, 0.3762], ["O", 0.3945, 0.5041, 0.4459], ["Si", 0.4947, 0.6082, 0.4051], ["B", 0.3277, 0.4178, 0.3378], ["O", 0.9636, 0.9959, 0.8647], ["O", 0.4119, 0.2952, 0.7715], ["O", 0.4158, 0.0581, 0.5301], ["O", 0.1642, 0.9885, 0.283], ["Si", 0.4408, 0.2919, 0.6185], ["O", 0.6908, 0.8596, 0.7238], ["B", 0.9026, 0.6491, 0.4977], ["O", 0.4787, 0.668, 0.5173], ["O", 0.2978, 0.9509, 0.6376], ["O", 0.4922, 0.1839, 0.6342], ["O", 0.9891, 0.0572, 0.4778], ["O", 0.6277, 0.3436, 0.8054], ["Si", 0.1129, 0.1422, 0.8665], ["O", 0.793, 0.5292, 0.6748], ["Si", 0.5342, 0.0516, 0.7306], ["B", 0.7143, 0.22, 0.3355], ["O", 0.8016, 0.0586, 0.605], ["O", 0.1118, 0.2729, 0.8908], ["H", 0.4226, 0.3096, 0.2023], ["H", 0.6452, 0.5556, 0.2076], ["H", 0.1787, 0.7053, 0.2192], ["H", 0.9479, 0.1382, 0.2141], ["H", 0.6589, 0.9617, 0.8712], ["H", 0.5615, 0.2539, 0.8857], ["H", 0.4555, 0.0914, 0.9392], ["H", 0.0704, 0.3182, 0.8732]]}, "definitions": "The barrier for holes is the channel's valence edge less the insulator's, and that for electrons is the insulator's conduction edge less the channel's. By our own rule, the glass's valence edge passes over one filled level for every 20 anions, which in oxides usually puts it 0.2 to 0.7 eV under the highest, and with nitrogen can put it further. Its conduction edge passes over up to as many empty levels that are spread over fewer than ten atoms.", "run_times": ["r²SCAN and HSE06 on the channel in our DFT code, 2 runs (3 to 12 atoms): 22 to 28 s each on 16 vCPUs (AMD EPYC, Intel Xeon).", "melt, quench and vibrations of the glass with PET-MAD, 6 runs (126 atoms): 2,717 to 3,313 s each on 4 vCPUs (AMD EPYC).", "r²SCAN relaxation of the glass in our DFT code, 6 runs (126 atoms): 132 to 753 s each on 16 vCPUs (AMD EPYC, Intel Xeon).", "levels of the glass in our DFT code, once with HSE06 and twice with dielectric-dependent PBE0, 6 runs (126 atoms): 256 to 640 s each on 16 vCPUs (AMD EPYC, Intel Xeon).", "melt and quench of the film with PET-MAD, 16 runs (152 atoms): 2,325 to 2,898 s each on 4 vCPUs (AMD EPYC).", "relaxation of the sheet on the film with PET-MAD and D3, 16 runs (188 atoms): 467 to 766 s each on 4 vCPUs (AMD EPYC).", "r²SCAN+rVV10 relaxation of the stack in our DFT code, 16 runs (188 atoms): 66 to 157 s each on 16 vCPUs (AMD EPYC, Intel Xeon)."]}